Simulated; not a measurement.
{"formula": "Na2HoMoO4(PO4)", "space_group": "Ibca", "property": "electric field gradients and quadrupole couplings", "method": {"name": "r²SCAN", "program": "our DFT code", "known_error": "In our tests on 74 crystals, 83 quadrupole couplings of various elements lay typically 10% from the measured ones, and within 25% four times in five, though small ones can be far off."}, "notes": ["The gradients are for atoms at rest. Vzz is the tensor's principal value of largest size. A coupling is the size of eQVzz/h, for the isotope's tabulated quadrupole moment Q (Stone, IAEA, INDC(NDS)-0833, 2021). A site's number counts its element's sites in the structure's order.", "Any hyperfine field from the 4f moments of Ho is left out.", "The remaining notes are on the crystal's structure and ground state.", "Ho is calculated as trivalent, with its 4f electrons held in the core, so their moment and levels are left out. Its PAW file is pslibrary's, regenerated with an added f projector that was set by agreement with VASP.", "The gap in r²SCAN is usually too narrow, but the 4f levels that are left out, above all Pr's and Tb's, can really lie inside a wide gap, and make the real one narrower still."], "caution": "Some of these results are doubtful; see the notes after them.", "structure": {"cell": {"a": 6.847, "b": 12.029, "c": 17.937}, "sites": [["Na", "16f", 0.0086, 0.0544, 0.1538], ["Ho", "8d", 0.25, 0.3207, 0], ["Mo", "8e", 0, 0.25, 0.3222], ["P", "8d", 0.25, 0.0679, 0], ["O", "16f", 0.0375, 0.1297, 0.7687], ["O", "16f", 0.0743, 0.1477, 0.0073], ["O", "16f", 0.2108, 0.228, 0.3788], ["O", "16f", 0.2391, 0.0082, 0.5685]], "relaxed_in": "r²SCAN", "starting_structure": "a calculated one from the Materials Project"}, "values": {"sites": {"Na": {"Vzz_1e21_V_per_m2": -1.58, "asymmetry": 0.49, "Vzz_axis": "towards a neighbouring O", "isotope": "23Na", "quadrupole_coupling_size_MHz": 3.98, "highest_NQR_line_MHz": 2.07}, "Ho": {"Vzz_1e21_V_per_m2": null}, "Mo": {"Vzz_1e21_V_per_m2": -4.73, "asymmetry": 0.75, "isotope": "95Mo", "quadrupole_coupling_size_MHz": 2.51, "highest_NQR_line_MHz": 0.692}, "P": {"Vzz_1e21_V_per_m2": 1.44, "asymmetry": 0.15}, "O1": {"Vzz_1e21_V_per_m2": 1.52, "asymmetry": 0.23, "isotope": "17O", "quadrupole_coupling_size_MHz": 0.942, "highest_NQR_line_MHz": 0.28}, "O2": {"Vzz_1e21_V_per_m2": 8.18, "asymmetry": 0.16, "isotope": "17O", "quadrupole_coupling_size_MHz": 5.07, "highest_NQR_line_MHz": 1.51}, "O3": {"Vzz_1e21_V_per_m2": -2.62, "asymmetry": 0.98, "isotope": "17O", "quadrupole_coupling_size_MHz": 1.62, "highest_NQR_line_MHz": 0.431}, "O4": {"Vzz_1e21_V_per_m2": 7.54, "asymmetry": 0.18, "isotope": "17O", "quadrupole_coupling_size_MHz": 4.67, "highest_NQR_line_MHz": 1.39}}}, "ground_state": {"method": "r²SCAN", "program": "our DFT code", "energy_above_hull_meV_per_atom": 21, "magnetic_order_without_4f_moments": "none"}, "notes_on_the_results": {"notes": ["In 10²¹ V/m², Vzz comes out as −5.32 (asymmetry 0.53) at Ho. That isn't given as a value, since the 4f electrons are frozen as a round shell, which leaves out their own gradient.", "Where the asymmetry is near 1, Vzz's sign and axis say little."]}, "run_times": {"this_property": ["Our DFT code, r²SCAN single point with electric field gradients (52 atoms, 72 k-points): 29 s on 16 vCPUs (AMD EPYC)."]}}